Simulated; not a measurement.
{"formula": "WP2", "space_group": "Cmc2_1", "property": "pair of antisites", "of": {"defect": "P and W on each other's sites", "charge": 0}, "method": {"name": "r²SCAN supercell, relaxed in a fixed cell", "program": "dft", "known_error": "It wasn't checked against measurement; in our tests larger cells changed it by up to 0.52 eV, and may change it by more where the two atoms aren't neighbours or leave their sites."}, "notes": ["Two nearby atoms of unlike elements, from among P and W, were exchanged in a supercell of 60 atoms that repeats every 10.0 Å, and all atoms were relaxed in the fixed cell.", "An element's sites are numbered in the order in which the structure lists them.", "The values leave out spin–orbit coupling.", "The remaining notes are on the crystal's structure and ground state.", "A real form can lie above another if it is made at high pressure or temperature. DFT can also misrank two forms, as r²SCAN puts rutile above anatase, and hcp Co above bcc."], "values": {"energy_to_exchange_two_nearby_atoms_eV": 4.58}, "structure": {"cell": {"a": 3.184, "b": 11.17, "c": 4.99}, "sites": [["W", "4a", 0, 0.0934, 0], ["P", "4a", 0, 0.2994, 0.1986], ["P", "4a", 0, 0.4308, 0.8815]], "relaxed_in": "r²SCAN", "starting_structure": "a measured one from the Crystallography Open Database"}, "ground_state": {"method": "r²SCAN", "program": "dft", "energy_above_hull_meV_per_atom": 15, "magnetic_order": "none"}, "notes_on_the_results": {"notes": ["The cheapest pair is P2–W (2.49 Å), whose exchange takes 4.58 eV.", "The mean distance to the atoms that were nearest to each site goes from 2.16 to 2.36 Å with W on P2's site (1 P) and from 2.49 to 2.55 Å with P on W's site (6 P and 1 W, which end at 2.16 to 2.98 Å). Those atoms are each site's nearest before the swap, and needn't be so afterwards. The distances that shorten by 0.4 Å or more, to under 3.6 Å, are 1 W–W from 3.48 to 3.03 Å, 1 P–W from 3.18 to 2.59 Å, 1 P–W from 3.85 to 3.42 Å and 1 P–P from 3.82 to 3.13 Å. In all, 1 P and 1 W move by 0.7 to 0.8 Å.", "A learned potential (PET-OMat) gave DFT its first guesses, and found no other low minimum by pushing the atoms around this pair, leaving aside any in which it goes back. Also relaxed: P2–W (2.50 Å), 0.10 eV higher. Further pairs were relaxed only with that potential, which puts P1–W (2.51 Å) and P1–W (2.50 Å) higher, though it can misrank them. The relaxation kept any symmetry that the pair has, which may be all that stops its atoms from going back.", "The remaining notes are on the crystal's structure and ground state.", "The crystal lies 15 meV per atom above another structure of this formula, one from our own calculations in space group P-6m2."]}, "run_times": {"this_property": ["The learned potential PET-OMat, relaxations of a supercell with an antisite pair (60 atoms, 4 defect positions): 37 s on 16 vCPUs (AMD EPYC).", "r²SCAN relaxation in a fixed cell, 3 runs (60 atoms, 3×3×3 k-mesh): from 72 s (5 steps) to 88 s (6 steps) on 16 vCPUs (Intel Xeon), summing to 4.1 min.", "r²SCAN single point, 6 runs (60 atoms): from 1.7 min (3×3×3 k-mesh, spin-polarised) to 3.5 min (180 k-points) on 16 vCPUs (Intel Xeon), summing to 14 min.", "r²SCAN single point, 2 runs (6 atoms): 7 s (270 k-points) and 24 s (1,800 k-points) on 4 vCPUs (Intel Xeon).", "Together these used 4.9 vCPU-hours.", "Its runs, timed or not, include those on the perfect crystal."]}}